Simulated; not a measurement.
{"formula": "TiVRhIn", "space_group": "F-43m", "property": "band gap", "method": {"name": "HSE06, without phonons or spin–orbit coupling", "program": "dft", "known_error": "In our tests on 44 magnetic insulators of 3d metals, HSE06 missed the measured gap, mostly an edge of absorption, by 0.7 eV on average, and was usually too wide."}, "notes": ["The least direct gap is taken within one spin.", "HSE06 can open a false gap in a magnetic chalcogenide, pnictide or intermetallic compound of V, Cr, Fe, Co or Ni that is really a metal, or make a real gap far too wide: in one of our tests three times the measured one.", "HSE06 with spin–orbit coupling isn't set up here for magnets.", "Spin–orbit coupling, which is left out, may change this gap.", "The remaining notes are on the crystal's structure and ground state.", "r²SCAN can choose the wrong magnetic order, or give one to a crystal that really has none."], "caution": "The crystal's structure or ground state is in some doubt; see the notes after the results.", "structure": {"cell": {"a": 6.352}, "sites": [["Ti", "4a", 0, 0, 0], ["V", "4c", 0.25, 0.25, 0.25], ["Rh", "4d", 0.75, 0.75, 0.75], ["In", "4b", 0.5, 0.5, 0.5]], "relaxed_in": "r²SCAN", "starting_structure": "a calculated one from the Alexandria database"}, "values": {"band_gap_eV": 0.64, "gap_type": "indirect", "valence_top_at": "Γ", "conduction_bottom_at": "X", "least_direct_gap_eV": 1.04, "least_direct_gap_at": "Γ", "band_gap_with_spin_orbit_eV": null}, "ground_state": {"method": "r²SCAN", "program": "dft", "energy_above_hull_meV_per_atom": 0, "band_gap_eV": 0.08, "magnetic_order": "ferromagnetic"}, "notes_on_the_results": {"notes": ["Both edges belong to the majority spin.", "The remaining notes are on the crystal's structure and ground state.", "Calculated moments can open a gap as narrow as this crystal's in one that is really a metal, as r²SCAN's do in TaSe₂, though a real gap may also be wider."]}, "run_times": {"this_property": ["HSE06 single point with band energies (4 atoms, 5×5×5 k-mesh, bands at 4 k-points, spin-polarised): 13 s on 16 vCPUs (AMD EPYC).", "HSE06 single point (4 atoms, 5×5×5 k-mesh, spin-polarised): 11 s on 16 vCPUs (Intel Xeon).", "Together these used 6.4 vCPU-minutes."]}}